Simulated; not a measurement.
{"formula": "Ba3SrSb2O9", "space_group": "P-1", "property": "point defect", "of": {"defect": "Ba on Sr's site", "site": ["Sr", "1b", 0, 0, 0.5]}, "method": {"name": "HSE06 supercell at one k-point, with the atoms held where r²SCAN left them after a search in PBEsol, and corrected for its size", "program": "VASP 6.6.1, with our DFT code for the band gap and the permittivities, and pydefect 0.10.1 for the correction"}, "notes": ["VASP then ran HSE06 on three of the defect's structures and on the perfect cell, with the atoms held. Those are the states that were stable in r²SCAN or might become so, and the hybrid hasn't tested any other charge. The valence-band top is the perfect cell's highest level, moved by r²SCAN's step from its k-point to the true top, and the gap of 5.1 eV is HSE06's by our DFT code. These values leave out spin–orbit coupling, which hardly changes the ground state's gap.", "An electron that might trap itself beside it wasn't sought.", "The remaining notes are on the crystal's structure and ground state.", "The gap in r²SCAN is typically 20 to 30% too narrow, by our tests."], "caution": "Some of these results are doubtful; see the notes after them.", "values": {"stable_charges": null, "transition_levels": null}, "structure": {"cell": {"a": 6.114, "b": 6.118, "c": 15.173, "alpha": 90.17, "beta": 91.99, "gamma": 119.79}, "sites": [["Ba", "2i", 0.0115, 1.005, 0.2498], ["Ba", "2i", 0.3087, 0.6465, 0.9067], ["Ba", "2i", 0.3567, 0.6781, 0.5976], ["Sr", "1a", 0, 0, 0], ["Sr", "1b", 0, 0, 0.5], ["Sb", "2i", 0.3087, 0.6493, 0.344], ["Sb", "2i", 0.3591, 0.6874, 0.1562], ["O", "2i", 0.0542, 0.5641, 0.2346], ["O", "2i", 0.0815, 0.327, 0.3939], ["O", "2i", 0.1761, 0.8421, 0.3981], ["O", "2i", 0.1774, 0.3999, 0.0767], ["O", "2i", 0.2756, 0.908, 0.0906], ["O", "2i", 0.3131, 0.1996, 0.891], ["O", "2i", 0.4151, 0.2602, 0.5713], ["O", "2i", 0.4378, 0.486, 0.2544], ["O", "2i", 0.5151, 0.9468, 0.2612]], "relaxed_in": "r²SCAN", "starting_structure": "a measured one from the Crystallography Open Database"}, "ground_state": {"method": "r²SCAN", "program": "our DFT code", "energy_above_hull_meV_per_atom": 0, "magnetic_order": "none"}, "notes_on_the_results": {"notes": ["Charges from +2 to −2 were calculated, in a supercell of 90 atoms whose images lie 10.6 Å apart. There, at one mean-value k-point, away from Γ, VASP relaxed 18 defect structures with PBEsol, and then, with r²SCAN, the best at each charge that the defect held. A relaxation stops, often at its first step in the second functional, once it is predicted to gain under 4 meV more in the first or 8 meV in the second, and that gain is counted. One that runs out of steps may have up to 50 meV left. The size correction (after Kumagai and Oba) uses a static permittivity of 16 to 28 by axis. Of two sites it is on the one that is lowest at a charge of 0, by 0.03 eV in PBEsol. Its other charges were started only there, and on another site its levels may differ.", "Its levels in HSE06 aren't settled, since the study in r²SCAN, with self-interaction taken out, traps a hole on it, and the hybrid binds it less than that study does, and by under 0.6 eV if at all, on a structure from that study.", "Counting from the valence-band top, the study from r²SCAN's energies, in the same gap, has (+2/+1) unsettled at 0.07 eV; (+1/0) at 0.88 eV. That study's energy at a charge of +1 isn't plain r²SCAN's, whose self-interaction tends to spread a carrier. The trapped hole's energy is taken from its orbital, as calculated in the same structure without that carrier. Not all of that study's levels are settled.", "These further numbers aren't settled. By HSE06's own states, at +2, +1 and 0, the metastable (+1/0) lies 0.50 eV above the valence-band top, and (+2/0) lies 0.50 eV above the valence-band top."], "on_the_method": {"known_error": "This sort of defect wasn't checked systematically, but donors' levels deeper than 0.1 eV were 0.3 eV from measured ones on average, and anion vacancies' 0.5 eV."}}, "run_times": {"this_property": ["Our DFT code, r²SCAN single point (30 atoms, 24 k-points): 8 s on 16 vCPUs (Intel Xeon).", "Our DFT code, HSE06 single point with band energies (30 atoms, 12 k-points, bands at 4 k-points): 5.0 min on 16 vCPUs (Intel Xeon).", "Our DFT code, r²SCAN single point with band energies (30 atoms, 50 k-points, bands at 4 k-points): 22 s on 16 vCPUs (Intel Xeon).", "Our DFT code, r²SCAN DFPT Γ-point phonons, permittivity and Born charges with their ground state (30 atoms, 24 k-points, further k-points of its own for the field's response): 2.7 min on 16 vCPUs (AMD EPYC).", "pydefect, finite-size charge corrections, 20 runs: 2 to 4 s each on 4 vCPUs, summing to 52 s.", "Its runs, timed or not, include those on the perfect crystal, and the semilocal search for the defect's structures."]}}